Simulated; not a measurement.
{"formula": "Rb2TiCl4", "space_group": "I4/mmm", "property": "refractive index and optical absorption", "method": {"name": "r²SCAN+U+rVV10 by independent particles, moved to HSE06's gap, without excitons, local fields, phonons or spin–orbit coupling", "program": "dft", "known_error": "We have no test on magnets, and in our tests on 54 other crystals with direct gaps over 1.2 eV, it missed the refractive index measured below the gap by 3% on average."}, "notes": ["In a magnet one shift for all transitions is crude, and those within an ion's own shell, which colour many such crystals, are missing.", "The onsets share the error of HSE06's gap. In our tests on 44 magnetic insulators of 3d metals, HSE06 missed the measured gap, mostly an edge of absorption, by 0.7 eV on average, and was usually too wide.", "The remaining notes are on the crystal's structure and ground state.", "In our tests on five chlorides and bromides, the gap in r²SCAN with a U was up to 1.5 eV too narrow.", "r²SCAN+U+rVV10 can choose the wrong magnetic order, or give one to a crystal that really has none."], "caution": "Some of these results are doubtful; see the notes after them.", "structure": {"cell": {"a": 5.039, "c": 16.108}, "sites": [["Rb", "4e", 0, 0, 0.359], ["Ti", "2a", 0, 0, 0], ["Cl", "4c", 0, 0.5, 0], ["Cl", "4e", 0, 0, 0.1588]], "relaxed_in": "r²SCAN+U+rVV10 (U = 1.4 eV on Ti)", "starting_structure": "a calculated one from the Alexandria database"}, "values": {"refractive_index_at_long_wavelengths": 1.68, "electronic_permittivity": 2.82, "refractive_index_at_589_nm": 1.71, "refractive_index_at_589_nm_by_polarisation": {"across c": 1.71, "along c": 1.7}, "birefringence_at_long_wavelengths": 0.008, "birefringence_at_589_nm": 0.013, "abbe_number": null, "onset_of_direct_absorption_at_1_per_μm_eV": 3.7, "onset_above_band_gap_eV": 1.09, "onset_of_direct_absorption_at_10_per_μm_eV": 4.61, "direct_absorption_at_589_nm_per_μm": 0, "efficiency_of_an_ideal_solar_cell_0.5_μm_thick_by_direct_absorption_percent": 1.2}, "ground_state": {"method": "r²SCAN+U+rVV10", "program": "dft", "energy_above_hull_meV_per_atom": 4, "magnetic_order": "antiferromagnetic"}, "notes_on_the_results": {"notes": ["Every transition is moved up by 0.60 eV, which makes the least direct gap 2.74 eV, as in HSE06. The band gap in HSE06 is 2.60 eV, and without phonons nothing is absorbed between the two.", "The transition across r²SCAN+U+rVV10's least direct gap is forbidden or nearly so: its Kane energy 2|p|²/m is under 0.01 eV. No transition at that point up to 3.0 eV higher has a mean Kane energy of 1 eV.", "Direct absorption that is under 1 per μm, but can still matter in a thick piece, begins at the least direct gap of 2.74 eV.", "Some polarisation reaches 1 per μm at 3.68 eV, but from 4.03 to 4.38 eV none does, and only at 4.43 eV do they all. By axis, it is first reached at 3.69 eV across c and 4.38 eV along c. In between, the strongest absorption falls back to 0.56 per μm, at 4.32 eV.", "Up to 10 eV, the mean ε₂, smoothed by 0.1 eV, has 5 peaks, of which the lowest in energy and the most prominent are 0.24 at 3.8 eV, 0.86 at 4.7 eV, 0.84 at 6.2 eV and 3.8 at 8.9 eV.", "The mean index rises by 0.0227 from 656 to 486 nm, for an Abbe number of 31.2, which doesn't count, since the crystal absorbs at or near those wavelengths.", "Sunlight (AM1.5G) offers 5.0 mA/cm² above the band gap of 2.60 eV, of which a film 500 nm thick on a mirror, with no reflection at its front, absorbs 0.6 by direct transitions. With only the radiative loss of a perfect absorber with that gap, a film's efficiency would be 1.2%.", "The order of its spins splits polarisations that the given structure makes alike, so the spread of the onsets is unsure, and the birefringence may owe something to that order.", "A weaker band lies below the main absorption, and the onset at 1 per μm may be either's."]}, "run_times": {"this_property": ["HSE06 single point with band energies (14 atoms, 3×3×3 k-mesh, bands at 9 k-points, spin-polarised): 51 s on 16 vCPUs (Intel Xeon).", "r²SCAN+U+rVV10 single point with independent-particle optics (14 atoms, 120 k-points, 60-point k-mesh for the optics, 141 bands, k·p interpolation between the k-points, spin-polarised): 74 s on 16 vCPUs (Intel Xeon).", "r²SCAN+U+rVV10 single point with independent-particle optics (14 atoms, 120 k-points, 1 k-point for the optics, 37 empty bands, spin-polarised): 52 s on 16 vCPUs (Intel Xeon).", "Together these used 47 vCPU-minutes."]}}